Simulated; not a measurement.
{"property": "the formation energy and dipole of a step, from a vicinal face", "crystal": "fcc Rh", "terrace": "(100)", "step": "the step along [011]", "vicinal_face": "(7 -1 1)", "PBEsol_sizes_ang": {"terraces' width": 9.34, "step's period": 2.67, "step's height": 1.89}, "series": ["The step along [011] on Rh(100), by the terraces' width", "The step along [011] between (100) terraces, on the (7 -1 1) faces of fcc crystals, by the crystal"], "method": "Plane-wave PAW DFT in VASP 6.6.1, in r²SCAN+rVV10, PBEsol, RPBE and LDA, with the dataset Rh (made for PBE), a cutoff of 400 eV and 0.3 eV of first-order Methfessel–Paxton smearing, from which the energies are extrapolated to none. In rVV10, b is 11.95. PBEsol relaxed the atoms, keeping their symmetry, until no force passed 0.009 eV/Å, with rough real-space projectors and 33 k-points in the whole zone. Each method's energy is a single point on that structure, stretched to the method's own bulk lattice, on 156 k-points in PBEsol and as dense a mesh in the others. Each slab's energy includes a small correction for the truncation of its Ewald sum. The runs have no spin. There is no spin–orbit, zero-point or thermal term. No reconstruction was tried, though some real faces and edges have one.", "definitions": "A vicinal face is a regular staircase of terraces and steps, each one layer high. The step's energy is the face's energy less that of its terraces, for each period or length of step, so it includes the steps' interaction at this spacing. The terraces' part is read from a straight line through the energies of relaxed flat slabs of 4 to 14 layers, whose single points have 1764 k-points, at as many Rh atoms for the area projected on the terrace. That fit, and the mean that gives the terrace's work function, weight the thicker slabs more. The dipole is the fall in the work function from the flat terrace's, times the face's area for each period of step and the vacuum's permittivity, and is positive with its positive end outward. Each slab was cut from the bulk crystal with a centre of inversion, so that its two faces are alike, and no atom is held. Lengths are in Å, and atoms are listed from the outermost in. Neighbours are those within 3.20 Å as cut. An atom's move and the mean change in its distances to them are from the slab as cut. Its d centre is the mean energy of its filled d states, relative to the Fermi level.", "known_errors": "This method missed our check against 13 measured step energies, some of which are free energies at high temperature. r²SCAN+rVV10's median error was 17% (PBEsol 11%, LDA 14%, RPBE 41%), within our mark of 20%, but only 61% of clearly different pairs came in the right order, where we asked for 80%. Its eight values on Cu, Ag, Pt and Pb were all within 20%, and two on TiN(100) within 31%. On Nb(110) it was five times the measured value, whose surface probably held oxygen. Its dipoles were 28% under the measured one on Cu(111), and 76% under on Pt(111). In PBEsol tests, steps' energies on Cu(111), Cu(100), Ru(0001), Mo(110) and Ir(111) stayed within ±1.5% in slabs 16 to 24 Å thick. Al's were up to 17% higher at 18 Å than at 24 Å with a denser k-mesh and wider smearing, and their dipoles were up to 3.5 times as large, or of the other sign. From 24 to 36 Å, four of Al's then stayed within ±3%, though their dipoles still moved by 10 to 28%. One on Ir(110) varied by ±9% from 18 to 30 Å, one on Pb(100) by ±10% from 18 to 24 Å, and one on Pb(111) by ±13% from 18 to 36 Å. On wide terraces of Cu and Ag, a k-mesh 1.7 times as dense each way moved them by 1 to 3%. Relaxing in each method moved those on Cu, Ru, Mo and TiN(100) by at most 0.5%. None of 13 steps found a lower structure when shaken in a cell twice as long.", "step_energy_meV_per_period": {"r²SCAN+rVV10": 215, "PBEsol": 224, "RPBE": 162, "LDA": 240}, "step_energy_meV_per_ang": {"r²SCAN+rVV10": 80.3, "PBEsol": 84.0, "RPBE": 59.5, "LDA": 90.3}, "agreement": "The methods agree on its sign, and their range is 37% of their mean.", "changes_in_PBEsol's_energy_per_period_in_numerical_checks": {"a slab about 13 Å thick in place of 18": "+3 meV (1%)", "a k-mesh about 1.25 times as coarse each way": "+2 meV (1%)", "the two flat slabs of the nearest thicknesses in place of the line through all": "+7 meV (3%)"}, "trial_with_spin": "In r²SCAN+rVV10, on the relaxation's k-mesh and begun with 1 μB on each transition-metal atom, the thinner slab kept no moment over 0.05 μB.", "vicinal_face's_surface_energy_J_per_m2": {"r²SCAN+rVV10": 3.093, "PBEsol": 2.932, "RPBE": 2.205, "LDA": 3.136}, "vicinal_face's_work_function_eV": {"r²SCAN+rVV10": 5.02, "PBEsol": 5.06, "RPBE": 4.75, "LDA": 5.33}, "step_dipole_debye_per_period": {"r²SCAN+rVV10": 0.112, "PBEsol": 0.102, "RPBE": 0.093, "LDA": 0.1}, "change_in_PBEsol's_dipole_on_the_thinner_slab": "+0.002 debye (2%)", "in_PBEsol": {"missing_neighbours_per_period_beyond_the_terraces'": 1.0, "estimate_from_the_terrace's_energy_and_square_roots_of_neighbour_counts_meV_per_period": 332, "fall_in_the_step's_energy_by_relaxation_meV_per_period": 55, "slab": {"face": "(7 -1 1)", "atoms": {"Rh": 33}, "thickness_in_the_terrace's_layers": 9.4, "cell_ang": [[2.669, 0.0, 0.0], [1.334, 9.529, 0.0], [0.0, 0.0, 28.9]], "upper_face's_atoms_that_lack_neighbours": ["Rh at 2.67 3.71 22.76; 7 neighbours; moved by +0.00 -0.03 -0.14; bonds -1.9%; d centre -2.30 eV", "Rh at 2.67 1.12 22.28; 8 neighbours; moved by +0.00 +0.00 -0.10; bonds -1.2%; d centre -2.40 eV", "Rh at 1.33 8.05 21.78; 8 neighbours; moved by +0.00 +0.02 -0.07; bonds -1.3%; d centre -2.44 eV", "Rh at 1.33 5.44 21.37; 10 neighbours; moved by +0.00 +0.02 +0.05; bonds -0.3%; d centre -2.73 eV"]}}, "terrace's_surface_energy_J_per_m2": {"r²SCAN+rVV10": 3.018, "PBEsol": 2.847, "RPBE": 2.15, "LDA": 3.044}, "terrace's_work_function_eV": {"r²SCAN+rVV10": 5.19, "PBEsol": 5.22, "RPBE": 4.89, "LDA": 5.48}, "bulk_lattices_ang": {"r²SCAN+rVV10": {"a": 3.795}, "PBEsol": {"a": 3.774}, "RPBE": {"a": 3.848}, "LDA": {"a": 3.754}}, "run_times": ["r²SCAN+rVV10 fit of a bulk lattice, in VASP (1 atoms): 94 s on 16 vCPUs (AMD EPYC).", "PBEsol fit of a bulk lattice, in VASP (1 atoms): 28 s on 16 vCPUs (Intel Xeon).", "RPBE fit of a bulk lattice, in VASP (1 atoms): 28 s on 16 vCPUs (AMD EPYC).", "LDA fit of a bulk lattice, in VASP (1 atoms): 46 s on 16 vCPUs (AMD EPYC).", "PBEsol relaxation of a slab, in VASP (33 atoms): 373 s on 32 vCPUs (AMD EPYC).", "r²SCAN+rVV10 single point of a slab, in VASP (33 atoms): 1,435 s on 32 vCPUs (AMD EPYC).", "PBEsol relaxation of a slab, in VASP, 12 runs (4 to 24 atoms): 57 to 825 s each on 16 vCPUs (AMD EPYC, Intel Xeon).", "r²SCAN+rVV10 single point of a slab, in VASP, 12 runs (4 to 24 atoms): 177 to 1,535 s each on 16 vCPUs (AMD EPYC, Intel Xeon).", "PBEsol single point of a slab, in VASP, 2 runs (33 atoms): 482 to 724 s each on 32 vCPUs (AMD EPYC).", "PBEsol single point of a slab, in VASP, 12 runs (4 to 24 atoms): 65 to 652 s each on 16 vCPUs (AMD EPYC, Intel Xeon).", "RPBE single point of a slab, in VASP (33 atoms): 718 s on 32 vCPUs (AMD EPYC).", "RPBE single point of a slab, in VASP, 11 runs (4 to 14 atoms): 51 to 589 s each on 16 vCPUs (AMD EPYC).", "LDA single point of a slab, in VASP (33 atoms): 515 s on 32 vCPUs (AMD EPYC).", "LDA single point of a slab, in VASP, 11 runs (4 to 14 atoms): 69 to 646 s each on 16 vCPUs (AMD EPYC, Intel Xeon)."]}